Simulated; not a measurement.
{"formula": "BaGe(PO4)2", "space_group": "C2/m", "property": "point defect", "of": {"defect": "K on Ba's site"}, "method": {"name": "HSE06 supercell at one k-point, with the atoms held where r²SCAN left them after a search in PBEsol, and corrected for its size", "program": "VASP 6.6.1, with our DFT code for the band gap and the permittivities, and pydefect 0.10.1 for the correction", "known_error": "Only two deep acceptors' levels were checked, which were 0.06 and 0.13 eV deeper than measured; it binds localised holes less deeply than our study in r²SCAN, by up to 2 eV in the widest gaps."}, "notes": ["Charges from +1 to −1 were calculated, in a supercell of 96 atoms whose images lie 10.6 Å apart. There, at one mean-value k-point, away from Γ, VASP relaxed nine defect structures with PBEsol, and then, with r²SCAN, the best at each charge that the defect held. A relaxation stops, often at its first step in the second functional, once it is predicted to gain under 4 meV more in the first or 8 meV in the second, and that gain is counted. One that runs out of steps may have up to 50 meV left. The size correction (after Kumagai and Oba) uses a static permittivity of 7.1 to 10.5 by axis.", "Only the nearest neighbours are listed, so longer bonds may be left out.", "The remaining notes are on the crystal's structure and ground state.", "The gap in r²SCAN is typically 20 to 30% too narrow, by our tests."], "caution": "Some of these results are doubtful; see the notes after them.", "values": {"host_band_gap_eV": 6.54, "stable_charges": [0, -1], "further_charges_may_be_stable": true, "transition_levels": [{"charges": "0/-1", "above_valence_band_eV": null, "below_conduction_band_eV": null}]}, "structure": {"cell": {"a": 7.978, "b": 5.091, "c": 7.735, "beta": 95.07}, "sites": [["Ba", "2a", 0, 0, 0], ["Ge", "2c", 0, 0, 0.5], ["P", "4i", 0.3694, 0, 0.696], ["O", "4i", 0.2291, 0, 0.5493], ["O", "4i", 0.3174, 0, 0.8794], ["O", "8j", 0.0189, 0.253, 0.3244]], "relaxed_in": "r²SCAN", "starting_structure": "a measured one from the Crystallography Open Database"}, "ground_state": {"method": "r²SCAN", "program": "our DFT code", "energy_above_hull_meV_per_atom": 0, "magnetic_order": "none"}, "notes_on_the_results": {"notes": ["VASP then ran HSE06 on two of the defect's structures and on the perfect cell, with the atoms held. Those are the states that were stable in r²SCAN or might become so, and the hybrid hasn't tested any other charge. The valence-band top is the perfect cell's highest level, moved by r²SCAN's step from its k-point to the true top, and the gap of 6.5 eV is HSE06's by our DFT code.", "As the Fermi level rises through the gap, the defect's charge goes from 0 to −1. (0/−1) isn't settled: at a charge of 0, the study in r²SCAN, with self-interaction taken out, traps its hole, and the hybrid binds it less than that study does, and by under 0.6 eV if at all, on a structure from that study. It isn't known whether the defect can turn positive.", "Counting from the valence-band top, the study from r²SCAN's energies, in the same gap, has (0/−1) at 1.31 eV. That study's energy at a charge of 0 isn't plain r²SCAN's, whose self-interaction tends to spread a carrier. The trapped hole's energy is taken from its orbital, as calculated in the same structure without that carrier.", "At a charge of −1, it has 10 O at 2.81 to 3.15 Å, where Ba had 10 O at 2.77 to 3.04 Å.", "With self-interaction taken out, the study in r²SCAN traps a hole 1.31 eV from the valence-band top, at a charge of 0. Methods can differ by half an eV or more on such a carrier, even on one structure.", "These further numbers aren't settled. A state at a charge of 0 isn't counted, since a carrier is bound less than in r²SCAN with its self-interaction taken out. If it is counted, then by HSE06's own states, at 0 and −1, (0/−1) lies 0.39 eV above the valence-band top.", "No starting structure put a second hole into the first one's distortion, so a state with two may lie lower than any here, which would deepen its level or add one.", "HSE06 often makes so wide a gap too narrow, by a few tenths of an eV or, in the widest, by over 2 eV, so levels may lie further from one edge or both than is given, and one just inside the true gap may be missed."]}, "run_times": {"this_property": ["Our DFT code, r²SCAN single point (12 atoms, 64 k-points): 8 s on 4 vCPUs (AMD EPYC).", "Our DFT code, HSE06 single point with band energies (12 atoms, 36 k-points, bands at 2 k-points): 40 s on 16 vCPUs (AMD EPYC).", "Our DFT code, r²SCAN single point with band energies (12 atoms, 147 k-points, bands at 4 k-points): 11 s on 4 vCPUs (AMD EPYC).", "Our DFT code, r²SCAN DFPT Γ-point phonons, permittivity and Born charges with their ground state (12 atoms, 64 k-points, further k-points of its own for the field's response): 19 s on 16 vCPUs (AMD EPYC).", "pydefect, finite-size charge corrections, 18 runs: 2 to 5 s each on 4 vCPUs, summing to 58 s.", "Its runs, timed or not, include those on the perfect crystal, and the semilocal search for the defect's structures."]}}